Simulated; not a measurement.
{"material": "amorphous Al₇₀Sr₃₀ oxide", "family": "amorphous high-κ oxides", "design": {"base": "Al", "second": "Sr", "second_percent": 30, "third": null, "third_percent": 0, "fourth": null, "fourth_percent": 0, "nitrogen": 0}, "nominal_atomic_percent": {"Al": 29.79, "O": 57.45, "Sr": 12.77}, "method": "One cell of this glass, which learned potentials quenched from the melt and DFT then relaxed. One cell's values scatter about the glass's. Springs kept the hot anions from pairing. So fast a quench leaves more disorder than a real glass has, and the composition may really crystallise or unmix. VASP then calculated the cells in r²SCAN+rVV10 at one k-point, without spin. A learned potential proposes how the ions follow a strain or a field, and directions in which it slides are pinned. That can leave one cell's modulus a fifth too high. The moduli are Voigt's averages, an upper bound. Neighbours are counted within 1.32 times the cation's usual distance to its three nearest anions, and their means are over the cations. The mean bond length averages each kind of bond's median. The formation energy is from the elements' crystals and molecules, with no correction. The electrons' responses are plain r²SCAN's. The spectrum is of independent electrons on a finer mesh, with the empty bands raised by HSE06's shift. Tauc's line is fitted where α is 30,000 to 200,000 per cm, and no gap is given where it ends well below the cells' lowest transitions. The index is at 633 nm, from ε∞ in a finite field, with that spectrum's dispersion.", "check_against_measurements": {"summary": "Against measurements on dense films and bulk glasses of oxides and oxynitrides, this method's mean error, and its root-mean-square error in a change, were: density 1% low and 5% (45 cases); Young's modulus 18% low and 21% (29 cases); index 1% high and 3% (34 cases); dielectric constant κ 3% low and 37% (76 cases); Tauc gap 13% low and 23% (31 cases, and 1 with no value). Over amorphous materials of all sorts, they were 1% high and 2% for 50 bond lengths, and 1% high and 13% for 53 coordination numbers. No formation energy or thermal conductivity was compared.", "properties": {"density": {"bar": "met", "least_change_taken_as_resolved": "12%"}, "Young's modulus": {"bar": "missed, with an error in a change of 21% (23% among films), against a bar of 11% and 64% for predicting no change", "least_change_taken_as_resolved": "26%"}, "refractive index": {"bar": "missed, with an error in a change of 4.1% among films, against a bar of 3.5% and 19% for predicting no change", "least_change_taken_as_resolved": "7%"}, "dielectric constant κ": {"bar": "missed, with an error in a change of 37% (45% among films), against a bar of 15% and 90% for predicting no change", "least_change_taken_as_resolved": "57%"}, "Tauc gap": {"bar": "missed, with an error in a change of 23%, against a bar of 9% and 39% for predicting no change", "least_change_taken_as_resolved": "26%"}, "mean bond length": {"bar": "missed, with an error in a change of 2.7% among films, against a bar of 2% and 22% for predicting no change", "least_change_taken_as_resolved": "4%"}, "mean coordination number": {"bar": "missed, with an error in a change of 13% (15% among films), against a bar of 10% and 69% for predicting no change", "least_change_taken_as_resolved": "17%"}}}, "atoms_in_the_cell": {"Al": 30, "O": 58, "Sr": 13}, "density_g_per_cm3": 3.53, "youngs_modulus_gpa": 97.488, "mean_coordination": 5.047, "mean_bond_length_angstrom": 2.106, "formation_energy_ev_per_atom": -3.25, "bulk_modulus_gpa": 82.439, "shear_modulus_gpa": 37.412, "failures": [], "structure_from_the_learned_potential": {"cubic_cell_side_angstrom": 11.093, "positions_angstrom": {"Al": [[4.826, 8.986, 7.1], [9.254, 6.921, 5.09], [6.827, 6.285, 7.316], [2.535, 7.212, 7.943], [4.775, 4.842, 0.408], [8.878, 1.206, 9.523], [0.172, 8.76, 8.359], [9.244, 6.458, 8.346], [10.216, 9.841, 4.269], [6.51, 7.656, 3.857], [2.019, 5.42, 1.899], [4.69, 5.897, 5.855], [6.587, 10.29, 11.017], [10.328, 0.377, 7.181], [1.432, 2.027, 8.696], [4.425, 0.011, 1.852], [10.605, 4.477, 3.663], [6.731, 0.603, 7.676], [9.298, 0.017, 1.47], [5.111, 0.041, 4.946], [8.008, 5.44, 2.564], [0.188, 10.719, 10.558], [2.129, 4.876, 10.056], [1.29, 10.918, 2.606], [7.185, 9.916, 2.912], [10.482, 4.231, 8.908], [8.759, 9.519, 9.88], [4.944, 5.088, 3.379], [6.72, 7.424, 0.661], [10.409, 1.582, 4.096]], "O": [[7.949, 6.612, 3.914], [9.444, 4.469, 2.358], [10.035, 10.919, 9.21], [10.075, 5.683, 9.827], [10.545, 5.904, 4.637], [0.196, 10.007, 7.167], [1.202, 4.454, 3.145], [9.797, 8.514, 5.221], [4.892, 10.424, 0.243], [6.542, 4.552, 2.986], [1.929, 7.153, 1.824], [0.357, 1.696, 7.343], [9.362, 2.914, 9.125], [9.029, 9.94, 2.955], [1.122, 3.849, 8.932], [4.367, 1.711, 1.659], [10.059, 0.275, 5.272], [6.032, 10.061, 7.753], [5.033, 6.725, 4.168], [6.077, 4.915, 6.549], [7.383, 10.889, 1.376], [4.145, 4.436, 4.793], [7.549, 10.981, 9.684], [5.618, 10.919, 3.221], [2.481, 6.482, 9.527], [9.671, 9.649, 0.26], [7.551, 6.065, 8.853], [3.795, 1.207, 5.03], [1.062, 1.193, 10.184], [8.381, 6.854, 6.641], [6.346, 0.89, 5.921], [3.136, 6.223, 6.6], [9.108, 1.404, 0.176], [5.262, 6.544, 0.272], [9.506, 8.273, 8.763], [0.782, 9.717, 3.767], [5.592, 7.404, 6.769], [8.575, 0.809, 7.517], [6.458, 8.338, 2.202], [7.211, 8.678, 10.603], [0.916, 9.17, 9.964], [6.308, 2.096, 8.449], [8.03, 6.339, 1.057], [3.806, 4.918, 2.017], [1.225, 4.806, 0.461], [9.358, 1.429, 2.717], [6.916, 9.169, 4.57], [0.818, 7.331, 7.567], [10.262, 3.177, 4.811], [0.96, 1.379, 3.401], [6.021, 3.633, 0.381], [4.222, 9.68, 5.574], [0.217, 0.012, 1.244], [9.951, 4.979, 7.422], [2.909, 10.313, 2.24], [3.05, 1.752, 8.146], [3.412, 8.725, 8.106], [3.657, 4.15, 10.347]], "Sr": [[2.74, 8.329, 3.808], [0.97, 5.072, 6.27], [4.533, 1.917, 10.222], [7.906, 4.43, 10.495], [11.053, 2.572, 1.003], [2.296, 11.071, 6.511], [2.992, 2.656, 3.382], [8.392, 3.178, 6.639], [6.898, 2.19, 2.146], [4.703, 2.772, 6.689], [8.097, 9.371, 6.582], [3.234, 8.39, 10.881], [10.7, 7.279, 0.509]]}}, "structure_relaxed_by_dft": {"cubic_cell_side_angstrom": 11.06, "positions_angstrom": {"Al": [[4.788, 8.965, 7.082], [9.232, 6.887, 5.098], [6.792, 6.26, 7.325], [2.492, 7.181, 7.914], [4.771, 4.827, 0.396], [8.856, 1.206, 9.486], [0.164, 8.73, 8.332], [9.231, 6.431, 8.314], [10.181, 9.808, 4.274], [6.491, 7.639, 3.856], [2.01, 5.399, 1.883], [4.664, 5.885, 5.845], [6.566, 10.26, 10.974], [10.306, 0.38, 7.159], [1.443, 2.018, 8.668], [4.408, 0.017, 1.847], [10.565, 4.466, 3.643], [6.712, 0.615, 7.654], [9.269, 0.018, 1.473], [5.105, 0.042, 4.927], [7.983, 5.434, 2.554], [0.178, 10.683, 10.535], [2.132, 4.859, 10.014], [1.291, 10.876, 2.612], [7.167, 9.891, 2.906], [10.476, 4.219, 8.864], [8.733, 9.493, 9.844], [4.914, 5.082, 3.366], [6.7, 7.403, 0.649], [10.368, 1.584, 4.1]], "O": [[7.931, 6.593, 3.91], [9.404, 4.443, 2.338], [10.011, 10.885, 9.169], [10.071, 5.666, 9.789], [10.531, 5.892, 4.617], [0.201, 9.97, 7.134], [1.194, 4.433, 3.129], [9.748, 8.488, 5.225], [4.873, 10.399, 0.239], [6.513, 4.551, 2.967], [1.913, 7.132, 1.811], [0.38, 1.697, 7.305], [9.361, 2.9, 9.094], [9.004, 9.914, 2.951], [1.148, 3.838, 8.876], [4.332, 1.717, 1.643], [10.023, 0.274, 5.266], [5.976, 10.057, 7.738], [5.014, 6.711, 4.163], [6.046, 4.901, 6.534], [7.363, 10.856, 1.364], [4.109, 4.428, 4.778], [7.524, 10.957, 9.647], [5.609, 10.903, 3.203], [2.479, 6.47, 9.505], [9.644, 9.636, 0.258], [7.543, 6.012, 8.846], [3.788, 1.211, 5.011], [1.056, 1.186, 10.152], [8.342, 6.823, 6.635], [6.334, 0.898, 5.899], [3.097, 6.203, 6.567], [9.087, 1.406, 0.174], [5.236, 6.533, 0.268], [9.463, 8.25, 8.73], [0.782, 9.683, 3.776], [5.56, 7.383, 6.772], [8.553, 0.81, 7.492], [6.442, 8.31, 2.195], [7.193, 8.653, 10.558], [0.902, 9.131, 9.938], [6.325, 2.127, 8.416], [8.014, 6.325, 1.046], [3.789, 4.903, 1.997], [1.225, 4.768, 0.448], [9.324, 1.43, 2.715], [6.892, 9.155, 4.565], [0.769, 7.273, 7.568], [10.227, 3.179, 4.806], [0.953, 1.371, 3.407], [6.016, 3.618, 0.378], [4.212, 9.65, 5.543], [0.221, 0.011, 1.251], [9.931, 4.957, 7.38], [2.906, 10.272, 2.246], [3.061, 1.727, 8.124], [3.354, 8.708, 8.058], [3.664, 4.138, 10.291]], "Sr": [[2.726, 8.279, 3.809], [0.988, 4.953, 6.218], [4.544, 1.91, 10.182], [7.935, 4.392, 10.499], [11.036, 2.561, 1.01], [2.289, 11.036, 6.474], [2.98, 2.652, 3.372], [8.318, 3.195, 6.656], [6.892, 2.192, 2.136], [4.685, 2.774, 6.672], [8.06, 9.34, 6.588], [3.228, 8.379, 10.838], [10.688, 7.26, 0.497]]}}, "run_times": ["melt and quench on the learned potential PET-MAD-S 1.6 (with VASP's single points, to correct its pressure), 6 runs (99 to 101 atoms): 5,069 to 7,021 s each on 4 vCPUs (AMD EPYC).", "r²SCAN+rVV10 relaxation in VASP, 6 runs (99 to 101 atoms): 254 to 1,043 s each on 16 vCPUs (AMD EPYC).", "r²SCAN response to a field in VASP, 4 runs (101 atoms): 676 to 1,457 s each on 16 vCPUs (AMD EPYC, Intel Xeon).", "r²SCAN+rVV10 force constants in VASP, 4 runs (101 atoms): 558 to 735 s each on 16 vCPUs (AMD EPYC).", "r²SCAN+rVV10 elastic constants in VASP, 6 runs (99 to 101 atoms): 928 to 1,459 s each on 16 vCPUs (AMD EPYC).", "HSE06 levels in VASP, 4 runs (101 atoms): 127 to 290 s each on 16 vCPUs (AMD EPYC).", "r²SCAN optical spectrum in VASP, 4 runs (101 atoms): 569 to 758 s each on 16 vCPUs (AMD EPYC)."]}